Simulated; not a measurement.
{"material": "amorphous SiO₂/largely crystalline HfO₂ with an oxide layer of 75% In and 25% La", "family": "dipole layers between amorphous silica and largely crystalline hafnia", "design": {"dopant": "La", "codopant": "In", "share": 75}, "added_cations_1e14_per_cm2": {"In": 5.44, "La": 1.81}, "method": "Learned potentials made this structure. NEP89 quenched the two films, and PET-MAD relaxed them, and then, with every mass set to 25 u, melted the middle of the stack at 5000 K, held it at 3200 K for 4.5 ps, cooled it to 1400 K in 9 ps and then to 100 K, and relaxed it. r²SCAN at 500 eV (PAW, Γ point, dipole correction) then relaxed it for up to 12 steps, towards 0.12 eV/Å. Atoms tagged 0 stayed where the potentials put them, and those tagged 2 moved as one body. The undoped stacks' and crystalline oxides' values were calculated beforehand in the DFT code, with the same PAW files. A threshold shift is the vacuum step of a blank, which is the same stack with a layer of HfO₂, less this stack's.", "check_against_measurements": "This method missed its check: for six elements, differences between mean shifts were 0.32 V off, where 0.25 was allowed and predicting no change gives 0.44. That supports a large change's direction, and not its size. The other quantities are unchecked. No measured shift was compared for In.", "limits": "There is no silicon channel, gate metal or fixed charge, and the layer was put at the interface by hand. The potentials have no explicit long-range electrostatics. PET-MAD's energies favour large dipoles more than r²SCAN's do, so it probably exaggerates differences between layers. The slab's free faces can set its gap. The melt's height is fixed by an assumed volume for each oxide, which the added thickness mostly repeats.", "note": "This is one small glass. Its step scatters from glass to glass by 0.6 to 1.2 V, depending on the layer, so only the mean of many is a prediction. A state's shares are as the DFT code divides it among the atoms, and another division would give other shares.", "zero_of_the_shifts": "The blank only adds HfO₂ to HfO₂, which should shift nothing, yet its vacuum step lies 0.26 ± 0.05 V from that of the stack with no layer, for an unknown cause. So the zero of these shifts is unsure by about that much, and those from the blank were mostly more negative than the measured ones. This layer's mean shift is negative from the blank and positive from the stack with no layer, so the calculation doesn't show which way it moves a threshold.", "threshold_shift_of_all_cells_V": {"mean": -0.252, "standard_error": 0.069, "cells": 127, "mean_from_the_stack_with_no_layer": 0.016}, "r2SCAN": {"vacuum_step_hafnia_less_silica_eV": -0.963, "slab_gap_eV": 2.786, "highest_filled_state_shares": {"Si": 0.0, "O": 0.96, "Hf": 0.03, "In": 0.0, "La": 0.01}, "lowest_empty_state_shares": {"Si": 0.05, "O": 0.54, "Hf": 0.01, "In": 0.39, "La": 0.01}, "threshold_shift_V": -0.663, "largest_force_left_eV_per_angstrom": 0.331, "dopants": {"In": {"effective_coordination_number": 4.62, "oxygen_bond_angstrom": 2.105, "share_of_its_oxygens_on_Si": 0.55, "share_of_its_oxygens_on_Hf": 0.5}, "La": {"effective_coordination_number": 4.5, "oxygen_bond_angstrom": 2.395, "share_of_its_oxygens_on_Si": 0.44, "share_of_its_oxygens_on_Hf": 0.67}}, "Si_O_Si_bridges": 41, "oxygens_on_one_Si": 14, "O_O_bonds": 0}, "structure_from_the_learned_potentials": {"cell_angstrom": [10.5, 10.5, 29.0], "elements": "Si Si O O Si O O Si O Si Si Si O O O O Si Si O O O O Si O O O O O Si O Si O O O O O Si O Si O Si O O O O O O O O O Si O Si Si Si Si O Si O O O O O Si Si O O O O O O Si O O O O O O Hf O O O O O Hf O O Hf O Hf O O Hf O O O Hf Hf O Hf Hf O O Hf O O O O Hf Hf O Hf Hf Hf O O O O Hf O O O O O O O Hf O Hf Hf O O Hf O O O O Hf Hf Hf O Hf O O In In O O O O O O O O In La O O La In O In O In", "tags": "10011110111001011101001010100101101010011100011111101000111000010011101011221221211222222111112112122221121222212121111222111111212221212121112211111111111111111111", "positions_angstrom": [[7.254, 3.7, 12.233], [10.06, 7.42, 6.27], [2.42, 7.739, 7.409], [3.295, 8.108, 9.798], [9.974, 0.021, 13.944], [0.708, 3.456, 9.483], [6.217, 5.6, 9.996], [6.4, 3.985, 6.817], [5.56, 0.052, 10.696], [1.986, 2.047, 13.361], [8.653, 1.35, 11.744], [7.18, 6.887, 5.964], [9.618, 8.591, 7.322], [3.495, 1.468, 13.157], [2.889, 2.609, 8.333], [1.028, 9.469, 10.086], [0.468, 3.369, 11.082], [7.648, 4.94, 9.517], [6.654, 5.325, 5.874], [10.391, 4.809, 11.535], [2.307, 5.9, 5.613], [6.117, 7.909, 5.234], [5.065, 4.919, 10.935], [0.992, 3.598, 6.807], [4.116, 4.001, 9.995], [8.722, 7.001, 5.404], [0.886, 6.958, 10.474], [6.251, 1.048, 8.381], [8.091, 9.01, 7.687], [5.626, 3.725, 11.926], [3.432, 8.661, 8.259], [2.342, 1.114, 10.445], [0.86, 0.871, 13.695], [0.709, 1.144, 8.254], [7.897, 3.863, 10.717], [4.889, 4.062, 7.386], [9.99, 6.242, 10.896], [2.571, 5.163, 8.087], [4.986, 8.916, 5.859], [2.443, 8.379, 12.256], [1.682, 0.236, 9.275], [10.418, 8.909, 13.932], [0.806, 8.001, 5.366], [0.138, 6.085, 7.031], [6.625, 2.439, 6.236], [5.566, 8.718, 13.855], [7.987, 1.048, 10.338], [7.649, 4.726, 13.365], [9.995, 2.153, 11.438], [8.898, 5.996, 9.689], [1.902, 8.215, 10.703], [2.778, 10.134, 8.252], [9.792, 7.335, 13.624], [1.266, 2.675, 8.142], [3.678, 4.028, 8.453], [6.469, 0.862, 6.756], [4.196, 5.976, 11.7], [5.057, 9.192, 15.339], [7.622, 2.187, 12.669], [7.447, 4.266, 8.016], [7.717, 10.283, 6.7], [4.834, 8.659, 7.465], [3.55, 8.438, 5.172], [6.793, 0.218, 9.67], [1.484, 5.181, 6.862], [7.299, 7.582, 7.45], [1.689, 3.094, 12.131], [7.577, 9.378, 9.176], [9.038, 0.063, 12.63], [5.354, 0.035, 5.831], [3.478, 9.582, 15.237], [2.321, 7.546, 5.794], [5.124, 8.105, 19.618], [0.504, 6.192, 18.354], [3.624, 4.381, 23.777], [6.069, 7.875, 23.825], [7.722, 4.074, 20.13], [6.389, 6.123, 22.013], [7.506, 0.876, 22.292], [5.357, 7.938, 16.39], [3.668, 6.12, 21.816], [1.128, 7.893, 16.42], [10.351, 7.971, 19.918], [8.923, 9.623, 21.816], [7.506, 4.374, 22.299], [8.877, 7.876, 23.773], [3.623, 0.876, 23.768], [2.257, 7.872, 22.294], [6.064, 0.871, 23.817], [1.145, 4.189, 18.023], [2.488, 4.457, 19.776], [7.885, 2.253, 18.072], [1.206, 0.793, 18.565], [3.118, 6.773, 18.1], [8.87, 0.878, 23.769], [4.992, 1.022, 19.899], [1.47, 8.046, 18.508], [10.171, 6.123, 23.402], [6.858, 2.385, 15.619], [2.258, 4.375, 22.299], [4.922, 9.621, 23.396], [6.388, 2.626, 22.01], [1.143, 9.624, 22.014], [3.598, 2.693, 19.585], [8.751, 6.986, 14.798], [6.068, 4.37, 23.828], [7.706, 1.033, 20.236], [8.916, 2.629, 21.816], [4.92, 6.122, 23.404], [2.254, 0.875, 22.297], [3.667, 2.631, 21.818], [9.342, 6.227, 19.696], [7.509, 7.873, 22.298], [4.269, 6.1, 16.512], [1.138, 6.123, 22.007], [10.272, 0.824, 20.028], [5.007, 4.127, 20.086], [2.612, 7.945, 20.241], [6.401, 2.599, 19.528], [8.875, 4.381, 23.774], [3.67, 9.621, 21.812], [1.137, 2.624, 22.007], [2.427, 0.968, 20.198], [0.071, 9.677, 18.147], [5.53, 5.929, 18.151], [2.117, 2.997, 14.668], [9.272, 2.578, 19.668], [0.046, 2.436, 18.03], [10.17, 9.623, 23.403], [4.172, 6.119, 19.684], [0.819, 7.871, 23.824], [0.813, 0.875, 23.826], [4.919, 2.624, 23.403], [8.36, 6.451, 17.848], [0.818, 4.371, 23.824], [10.258, 4.34, 19.706], [3.626, 7.874, 23.767], [4.005, 9.734, 19.81], [10.168, 2.624, 23.401], [9.067, 9.622, 19.637], [10.49, 4.701, 16.215], [7.64, 0.8, 16.536], [6.393, 9.622, 22.005], [8.916, 6.126, 21.816], [1.65, 4.986, 14.859], [6.686, 7.794, 18.214], [9.18, 0.398, 15.296], [2.474, 2.364, 17.922], [0.704, 6.551, 13.881], [7.768, 9.689, 17.993], [2.706, 9.78, 18.269], [2.737, 4.685, 16.669], [3.3, 6.629, 14.651], [5.876, 10.478, 15.933], [1.96, 8.358, 14.589], [7.595, 4.499, 15.631], [5.075, 2.682, 18.011], [9.319, 7.153, 12.093], [4.388, 2.483, 15.896], [4.161, 1.377, 11.246], [7.852, 7.839, 20.125], [4.309, 7.513, 12.901], [5.315, 4.662, 15.598], [9.938, 6.738, 16.499]]}, "structure_after_r2SCAN": {"cell_angstrom": [10.5, 10.5, 29.0], "elements": "Si Si O O Si O O Si O Si Si Si O O O O Si Si O O O O Si O O O O O Si O Si O O O O O Si O Si O Si O O O O O O O O O Si O Si Si Si Si O Si O O O O O Si Si O O O O O O Si O O O O O O Hf O O O O O Hf O O Hf O Hf O O Hf O O O Hf Hf O Hf Hf O O Hf O O O O Hf Hf O Hf Hf Hf O O O O Hf O O O O O O O Hf O Hf Hf O O Hf O O O O Hf Hf Hf O Hf O O In In O O O O O O O O In La O O La In O In O In", "tags": "10011110111001011101001010100101101010011100011111101000111000010011101011221221211222222111112112122221121222212121111222111111212221212121112211111111111111111111", "positions_angstrom": [[7.265, 3.897, 12.214], [10.06, 7.42, 6.27], [2.42, 7.739, 7.409], [3.3, 8.18, 9.796], [9.939, 0.198, 13.83], [0.64, 3.446, 9.45], [6.227, 5.803, 9.84], [6.4, 3.985, 6.817], [5.663, -0.121, 10.687], [1.957, 2.194, 13.275], [8.494, 1.512, 11.682], [7.18, 6.887, 5.964], [9.618, 8.591, 7.322], [3.48, 1.595, 13.164], [2.889, 2.609, 8.333], [0.959, 9.467, 10.003], [0.387, 3.467, 11.046], [7.638, 5.068, 9.449], [6.654, 5.325, 5.874], [10.379, 4.932, 11.463], [2.307, 5.9, 5.613], [6.117, 7.909, 5.234], [5.072, 5.176, 10.824], [0.992, 3.598, 6.807], [4.233, 4.097, 9.954], [8.722, 7.001, 5.404], [0.931, 6.996, 10.44], [6.251, 1.048, 8.381], [8.091, 9.01, 7.687], [5.713, 4.382, 12.086], [3.432, 8.661, 8.259], [2.341, 1.053, 10.447], [0.847, 1.011, 13.596], [0.709, 1.144, 8.254], [7.851, 4.032, 10.676], [4.889, 4.062, 7.386], [9.987, 6.348, 10.801], [2.571, 5.163, 8.087], [4.986, 8.916, 5.859], [2.471, 8.608, 12.171], [1.659, 0.227, 9.248], [10.376, 9.098, 13.758], [0.806, 8.001, 5.366], [0.138, 6.085, 7.031], [6.625, 2.439, 6.236], [5.508, 9.073, 13.586], [8.032, 1.111, 10.216], [8.045, 4.625, 13.376], [9.826, 2.376, 11.531], [8.925, 6.091, 9.572], [1.888, 8.281, 10.66], [2.778, 10.134, 8.252], [9.773, 7.525, 13.464], [1.266, 2.675, 8.142], [3.678, 4.028, 8.453], [6.469, 0.862, 6.756], [4.069, 6.257, 11.389], [5.049, 9.474, 15.12], [7.264, 2.272, 12.412], [7.447, 4.266, 8.016], [7.717, 10.283, 6.7], [4.834, 8.659, 7.465], [3.55, 8.438, 5.172], [6.845, 0.208, 9.639], [1.484, 5.181, 6.862], [7.299, 7.582, 7.45], [1.662, 3.152, 11.995], [7.634, 9.37, 9.178], [8.915, 0.256, 12.592], [5.354, 0.035, 5.831], [3.466, 9.825, 15.063], [2.321, 7.546, 5.794], [5.198, 8.402, 19.367], [0.575, 6.473, 18.149], [3.715, 4.678, 23.543], [6.16, 8.173, 23.591], [7.816, 4.375, 19.894], [6.48, 6.421, 21.779], [7.597, 1.173, 22.059], [5.412, 8.197, 16.117], [3.759, 6.418, 21.583], [1.187, 8.159, 16.212], [10.431, 8.26, 19.7], [9.014, 9.92, 21.582], [7.598, 4.672, 22.065], [8.968, 8.173, 23.54], [3.714, 1.174, 23.534], [2.349, 8.17, 22.061], [6.156, 1.168, 23.584], [1.225, 4.469, 17.819], [2.574, 4.749, 19.552], [7.956, 2.568, 17.82], [1.282, 1.07, 18.335], [3.18, 7.021, 17.878], [8.962, 1.175, 23.535], [5.076, 1.309, 19.666], [1.546, 8.323, 18.298], [10.262, 6.421, 23.168], [6.877, 2.615, 15.4], [2.349, 4.672, 22.065], [5.014, 9.919, 23.162], [6.479, 2.923, 21.777], [1.234, 9.922, 21.781], [3.682, 2.971, 19.362], [8.734, 7.193, 14.64], [6.159, 4.668, 23.594], [7.8, 1.335, 19.993], [9.008, 2.926, 21.583], [5.011, 6.419, 23.17], [2.346, 1.173, 22.063], [3.758, 2.929, 21.584], [9.424, 6.505, 19.486], [7.6, 8.171, 22.064], [4.339, 6.364, 16.294], [1.23, 6.42, 21.774], [10.357, 1.105, 19.796], [5.087, 4.418, 19.866], [2.699, 8.24, 20.007], [6.486, 2.899, 19.304], [8.966, 4.678, 23.54], [3.762, 9.918, 21.578], [1.229, 2.921, 21.773], [2.512, 1.251, 19.964], [0.133, 9.957, 17.918], [5.605, 6.2, 17.923], [2.095, 3.197, 14.531], [9.361, 2.863, 19.443], [0.125, 2.723, 17.809], [10.261, 9.92, 23.17], [4.242, 6.391, 19.46], [0.91, 8.169, 23.59], [0.905, 1.173, 23.592], [5.011, 2.921, 23.17], [8.421, 6.697, 17.647], [0.909, 4.669, 23.591], [10.35, 4.62, 19.496], [3.718, 8.172, 23.533], [4.086, 10.027, 19.576], [10.26, 2.922, 23.168], [9.146, 9.906, 19.411], [10.547, 4.982, 16.042], [7.623, 1.051, 16.357], [6.485, 9.92, 21.771], [9.008, 6.423, 21.582], [1.678, 5.216, 14.666], [6.756, 8.062, 17.984], [9.199, 0.606, 15.198], [2.558, 2.639, 17.706], [0.702, 6.771, 13.699], [7.798, 9.972, 17.791], [2.78, 10.057, 18.043], [2.82, 4.933, 16.436], [3.321, 6.843, 14.446], [5.862, 10.752, 15.728], [1.976, 8.594, 14.373], [7.696, 4.691, 15.625], [5.158, 2.97, 17.793], [9.284, 7.302, 11.939], [4.432, 2.788, 15.666], [4.105, 0.865, 11.396], [7.931, 8.123, 19.89], [4.37, 7.634, 12.758], [5.403, 4.944, 15.378], [9.99, 7.029, 16.307]]}, "run_times": ["melt and quench of 2 cells with the learned potential PET-MAD, 64 runs (164 atoms): 2,007 to 5,425 s each on 4 vCPUs (AMD EPYC, Intel Xeon).", "r²SCAN relaxation, 127 runs (164 atoms): 134 to 1,088 s each on 16 vCPUs (AMD EPYC, Intel Xeon).", "HSE06 single point, 4 runs (164 atoms): 428 to 749 s each on 16 vCPUs (AMD EPYC)."]}